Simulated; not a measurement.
{"formula": "HfTaSn", "space_group": "I4/mmm", "property": "Bader charges", "method": {"name": "r²SCAN, with Bader's analysis of the density", "program": "our DFT code", "known_error": "In our tests on over 100 crystals, our DFT code's and VASP's mean charges of an element differed by 0.01 e in the median, and by about 0.3 e at most, in perchlorates, where our DFT code's match a calculation with all the electrons."}, "notes": ["A Bader charge is not an oxidation state: in a salt it's usually smaller, and in an alloy it also counts how the atoms share the space.", "Our own script averages the atoms' charges, and gives any maximum of the density on a bond between two like atoms of a non-metal or metalloid to those atoms.", "Electrons between the atoms, as in an electride, count as an atom's unless the density has a maximum there.", "The values leave out spin–orbit coupling."], "values": {"mean_charges_e": {"Hf": 1.3, "Ta": 0.19, "Sn": -1.49}, "mean_basin_volumes_Å3": {"Hf": 16.6, "Ta": 18.6, "Sn": 27.1}}, "structure": {"cell": {"a": 4.055, "c": 15.171}, "sites": [["Hf", "4e", 0, 0, 0.1679], ["Ta", "4c", 0, 0.5, 0], ["Sn", "4e", 0, 0, 0.3604]], "relaxed_in": "r²SCAN", "starting_structure": "a calculated one from the Alexandria database"}, "ground_state": {"method": "r²SCAN", "program": "our DFT code", "energy_above_hull_meV_per_atom": 11, "magnetic_order": "none"}, "run_times": {"this_property": ["Our DFT code, r²SCAN single point with Bader charges (6 atoms, 800 k-points): 19 s on 4 vCPUs (AMD EPYC)."]}}